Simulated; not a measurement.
{"formula": "Cr6NiRh5", "space_group": "Immm", "property": "Bader charges", "method": {"name": "r²SCAN, with Bader's analysis of the density", "program": "our DFT code", "known_error": "In our tests on over 100 crystals, our DFT code's and VASP's mean charges of an element differed by 0.01 e in the median, and by about 0.3 e at most, in perchlorates, where our DFT code's match a calculation with all the electrons."}, "notes": ["Sites are numbered by element in the order of the structure's list, and are given only where an element's atoms differ by 0.05 e or more.", "A Bader charge is not an oxidation state: in a salt it's usually smaller, and in an alloy it also counts how the atoms share the space.", "Our own script averages the atoms' charges, and gives any maximum of the density on a bond between two like atoms of a non-metal or metalloid to those atoms.", "Electrons between the atoms, as in an electride, count as an atom's unless the density has a maximum there.", "The remaining notes are on the crystal's structure and ground state.", "r²SCAN puts the magnetic metals Cr, Fe and Co too low in energy beside many of their compounds, so one that has been made can seem unstable, most of all where that element is among its competing phases.", "r²SCAN can give a metal moments that are too large, or that the real one lacks, and can choose the wrong order.", "r²SCAN's large moments on Cr made several metals' volumes over 5% too large in our tests."], "values": {"mean_charges_e": {"Cr": 0.77, "Ni": -0.44, "Rh": -0.83}, "charges_of_unlike_sites_e": {"Rh1": -0.82, "Rh2": -0.88, "Rh3": -0.8}, "mean_basin_volumes_Å3": {"Cr": 10.5, "Ni": 12.9, "Rh": 16.7}}, "structure": {"cell": {"a": 3.789, "b": 7.392, "c": 11.394}, "sites": [["Cr", "4g", 0, 0.2472, 0], ["Cr", "8l", 0, 0.2515, 0.3354], ["Ni", "2b", 0, 0.5, 0.5], ["Rh", "2c", 0.5, 0.5, 0], ["Rh", "4i", 0, 0, 0.1616], ["Rh", "4j", 0.5, 0, 0.3313]], "relaxed_in": "r²SCAN", "starting_structure": "a calculated one from the Alexandria database"}, "ground_state": {"method": "r²SCAN", "program": "our DFT code", "energy_above_hull_meV_per_atom": 14, "magnetic_order": "antiferromagnetic"}, "run_times": {"this_property": ["Our DFT code, r²SCAN single point with Bader charges (24 atoms, 270 k-points, spin-polarised): 2.4 min on 16 vCPUs (Intel Xeon)."]}}